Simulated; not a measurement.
{"formula": "CaMg30TiO32", "space_group": "P4/mmm", "property": "refractive index and optical absorption", "method": {"name": "r²SCAN+U by independent particles, moved to HSE06's gap, without excitons, local fields, phonons or spin–orbit coupling", "program": "dft", "known_error": "We have no test on magnets, and in our tests on 54 other crystals with direct gaps over 1.2 eV, it missed the refractive index measured below the gap by 3% on average."}, "notes": ["Those differ slightly, which adds to the error of any difference between the runs, and can by itself fail a check.", "In a magnet one shift for all transitions is crude, and those within an ion's own shell, which colour many such crystals, are missing.", "HSE06 can hold up moments and open a false gap in a compound that is really a metal, as many with one d electron or a mixed valence are.", "The onsets share the error of HSE06's gap. In our tests on seven magnetic oxides of Ti or V, HSE06's gap was 0.9 to 2.2 eV wider than the measured one.", "The remaining notes are on the crystal's structure and ground state.", "In our tests on oxides, the gap in r²SCAN with a U missed measured ones by 0.5 eV on average, and was about as often too wide as too narrow.", "r²SCAN+U can choose the wrong magnetic order, or give one to a crystal that really has none."], "caution": "Some of these results are doubtful; see the notes after them.", "values": {"refractive_index_at_long_wavelengths": 1.74, "electronic_permittivity": 3.01, "refractive_index_at_589_nm": 1.76, "birefringence_at_long_wavelengths": 0.0, "birefringence_at_589_nm": 0.0, "abbe_number": null, "onset_of_direct_absorption_at_1_per_μm_eV": 5.85, "onset_above_band_gap_eV": 3.98, "onset_of_direct_absorption_at_10_per_μm_eV": 6.43, "direct_absorption_at_589_nm_per_μm": 0, "efficiency_of_an_ideal_solar_cell_0.5_μm_thick_by_direct_absorption_percent": 0.2}, "structure": {"cell": {"a": 8.468, "c": 8.489}, "sites": [["Ca", "1a", 0, 0, 0], ["Mg", "1b", 0, 0, 0.5], ["Mg", "1d", 0.5, 0.5, 0.5], ["Mg", "2e", 0, 0.5, 0.5], ["Mg", "2f", 0, 0.5, 0], ["Mg", "4j", 0.2509, 0.2509, 0], ["Mg", "4k", 0.2503, 0.2503, 0.5], ["Mg", "8s", 0.2532, 0, 0.2535], ["Mg", "8t", 0.2502, 0.5, 0.2517], ["Ti", "1c", 0.5, 0.5, 0], ["O", "2g", 0, 0, 0.2625], ["O", "2h", 0.5, 0.5, 0.261], ["O", "4i", 0, 0.5, 0.2527], ["O", "4l", 0.2621, 0, 0], ["O", "4m", 0.2517, 0, 0.5], ["O", "4n", 0.2469, 0.5, 0], ["O", "4o", 0.2488, 0.5, 0.5], ["O", "8r", 0.2499, 0.2499, 0.2496]], "relaxed_in": "r²SCAN+U (U = 1.4 eV on Ti)", "starting_structure": "a calculated one from the Materials Project"}, "ground_state": {"method": "r²SCAN+U", "program": "dft", "energy_above_hull_meV_per_atom": 32, "magnetic_order": "ferromagnetic", "kind_of_order_is_decided_in_this_method": false}, "notes_on_the_results": {"notes": ["Every transition is moved up by 0.32 eV, which makes the least direct gap 1.89 eV, as in HSE06. The band gap in HSE06 is 1.86 eV, and without phonons nothing is absorbed between the two. The calculated cell is nearly 32 copies of a smaller one, whose bands it folds together, so the least direct gap here may be an indirect gap of that smaller cell.", "The transition across r²SCAN+U's least direct gap, at Γ in this cell's folded zone, is forbidden or nearly so: its Kane energy 2|p|²/m is under 0.01 eV. No transition at that point up to 3.0 eV higher has a mean Kane energy of 1 eV.", "Direct absorption that is under 1 per μm, but can still matter in a thick piece, begins at the least direct gap of 1.89 eV.", "Some polarisation reaches 1 per μm at 5.29 eV, and at 5.85 eV all of them do, a spread of 0.57 eV. By axis, it is first reached at 5.85 eV across c and 5.29 eV along c. In between, the strongest absorption falls back to 0.97 per μm, at 5.81 eV.", "The index rises by 0.0138 from 656 to 486 nm, for an Abbe number of 54.9, which doesn't count, since the crystal absorbs at or near those wavelengths.", "Sunlight (AM1.5G) offers 17.9 mA/cm² above the band gap of 1.86 eV, of which a film 500 nm thick on a mirror, with no reflection at its front, absorbs 0.1. With only the radiative loss of a perfect absorber with that gap, a film's efficiency would be 0.2%.", "The remaining notes are on the crystal's structure and ground state.", "The lowest calculated mixture of competing phases rests on the fitted energy of Ti, with which that metal's compounds are usually off by 0.1 eV for each of its atoms, and seldom by over 0.3. Alloys and other metal-rich compounds of Ti are left out in r²SCAN+U, and one of them might lower the mixture.", "The magnetic order is undecided, since the lowest states are too close to rank with confidence. The spins lie 8.5 Å or more apart and hardly couple, so they would be paramagnetic at all but the lowest temperatures."]}, "run_times": {"this_property": ["HSE06 single point with band energies (64 atoms, 8 k-points, bands at 4 k-points, spin-polarised): 90 s on 32 vCPUs (AMD EPYC).", "PBEsol+U single point, 2 runs (64 atoms, 4 k-points, spin-polarised): 15 to 21 s each on 4 vCPUs.", "PBEsol+U search for the lowest filling of the orbitals (64 atoms, 4 k-points, spin-polarised, light settings): 7 s on one H100 GPU.", "HSE06 single point with band energies (64 atoms, 8 k-points, bands at 4 k-points, spin-polarised): 6.0 min on 32 vCPUs (AMD EPYC).", "r²SCAN+U single point with independent-particle optics (64 atoms, 96 k-points, 48-point k-mesh for the optics, 419 bands, k·p interpolation between the k-points, spin-polarised): 3.2 min on 16 vCPUs (Intel Xeon).", "r²SCAN+U single point with independent-particle optics (64 atoms, 96 k-points, 1 k-point for the optics, 92 empty bands, spin-polarised): 2.4 min on 16 vCPUs (Intel Xeon).", "Together these used 5.5 vCPU-hours and 7 s of an H100."]}}